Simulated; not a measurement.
{"formula": "La3Pd5Si", "space_group": "Imma", "property": "phonon-limited electrical resistivity", "method": {"name": "An attempt at harmonic phonons and their coupling to the electrons by linear response in r²SCAN, without spin–orbit coupling", "program": "dft", "known_error": "In our tests, several metals that have been made had an imaginary phonon in PBEsol, and of the 48 that didn't, three had one in r²SCAN."}, "structure": {"cell": {"a": 7.476, "b": 13.204, "c": 7.683}, "sites": [["La", "4e", 0, 0.25, 0.6321], ["La", "8h", 0, 0.0489, 0.2693], ["Pd", "4c", 0.25, 0.25, 0.25], ["Pd", "16j", 0.1975, 0.1082, 0.9373], ["Si", "4e", 0, 0.25, 0.0378]], "relaxed_in": "r²SCAN", "starting_structure": "a calculated one from the Materials Project"}, "values": {"resistivity_300K_microohm_cm": null}, "ground_state": {"method": "r²SCAN", "program": "dft", "energy_above_hull_meV_per_atom": 0, "magnetic_order": "none"}, "notes_on_the_results": {"notes": ["No value is given. In r²SCAN it has an imaginary harmonic phonon, of 1.9i meV at q = (0, 0.5, 0.5) in the reciprocal axes of the cell that is given, which is small enough to be an error of the meshes or the functional. In that phonon, Pd has 90% of the atoms' mean square displacement. That displacement is 62% along a and 36% along c. Of the mean square motion between Pd and its nearest neighbours (Si), 1% is along the bonds and the rest across them. The interpolated phonons have a larger imaginary one, of 2.5i meV, which may be a real instability or the interpolation's fault. There were 2 runs, in which the phonons' mesh, the k-points and the Fermi surface's mesh stood for supercells of the following widths. At 13, 40 and 79 Å, a calculated phonon was imaginary, at 1.7i meV. At 15, 30 and 105 Å, a calculated phonon was imaginary, at 1.9i meV. No larger mesh was tried, by our limits on a calculation's memory and time."]}, "run_times": {"this_property": ["r²SCAN single point (18 atoms, 3×3×3 k-mesh): 15 s on 4 vCPUs (AMD EPYC).", "r²SCAN single point (18 atoms, 245 k-points): 19 s on 16 vCPUs (AMD EPYC).", "r²SCAN relaxation (18 atoms, 5×5×5 k-mesh, 2 steps): 13 s on 16 vCPUs (AMD EPYC).", "r²SCAN DFPT electron–phonon coupling with its ground state, Boltzmann resistivity and Eliashberg equations, completed despite an imaginary phonon, 2 runs (18 atoms): 25 min (4×4×4 k-mesh, 2×2×2 q-mesh, 14×14×14 fine k- and q-mesh) and 4.0 h (243 k-points, 9-point q-mesh, 1,944-point fine k- and q-mesh) on 60 vCPUs (Intel Xeon).", "Together these used 263 vCPU-hours."]}}